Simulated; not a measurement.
{"formula": "InCrMo2O8", "space_group": "P-3m1", "property": "refractive index and optical absorption", "method": {"name": "r²SCAN+U by independent particles, moved to HSE06's gap, without excitons, local fields, phonons or spin–orbit coupling", "program": "dft", "known_error": "We have no test on magnets, and in our tests on 54 other crystals with direct gaps over 1.2 eV, it missed the refractive index measured below the gap by 3% on average."}, "notes": ["In a magnet one shift for all transitions is crude, and those within an ion's own shell, which colour many such crystals, are missing.", "Spin–orbit coupling, which is left out, may change the gap and this spectrum.", "The onsets share the error of HSE06's gap. In our tests on 44 magnetic insulators of 3d metals, HSE06 missed the measured gap, mostly an edge of absorption, by 0.7 eV on average, and was usually too wide.", "The remaining notes are on the crystal's structure and ground state.", "In our tests on oxides, the gap in r²SCAN with a U missed measured ones by 0.5 eV on average, and was about as often too wide as too narrow.", "r²SCAN+U can choose the wrong magnetic order, or give one to a crystal that really has none."], "caution": "Some of these results are doubtful; see the notes after them.", "values": {"refractive_index_at_long_wavelengths": 2.09, "electronic_permittivity": 4.35, "refractive_index_at_589_nm": 2.17, "refractive_index_at_589_nm_by_polarisation": {"across c": 2.19, "along c": 2.14}, "birefringence_at_long_wavelengths": 0.02, "birefringence_at_589_nm": 0.043, "abbe_number": 17, "onset_of_direct_absorption_at_1_per_μm_eV": 3.59, "onset_above_band_gap_eV": 0.12, "onset_of_direct_absorption_at_10_per_μm_eV": 4.07, "direct_absorption_at_589_nm_per_μm": 0, "efficiency_of_an_ideal_solar_cell_0.5_μm_thick_by_direct_absorption_percent": 0.9}, "structure": {"cell": {"a": 5.669, "c": 7.193}, "sites": [["In", "1a", 0, 0, 0], ["Cr", "1b", 0, 0, 0.5], ["Mo", "2d", "1/3", "2/3", 0.2629], ["O", "2d", "1/3", "2/3", 0.0234], ["O", "6i", 0.1608, 0.8392, 0.3389]], "relaxed_in": "r²SCAN+U (U = 1 eV on Cr and 2.7 eV on Mo)", "starting_structure": "a calculated one from the Open Quantum Materials Database"}, "ground_state": {"method": "r²SCAN+U", "program": "dft", "energy_above_hull_meV_per_atom": 168, "magnetic_order": "antiferromagnetic"}, "notes_on_the_results": {"notes": ["Every transition is moved up by 0.77 eV, which makes the least direct gap 3.52 eV, as in HSE06. The band gap in HSE06 is 3.47 eV, and without phonons nothing is absorbed between the two.", "The transition across r²SCAN+U's least direct gap is forbidden or nearly so: its Kane energy 2|p|²/m is under 0.01 eV. The first transition at that point whose mean Kane energy is 1 eV or more lies 1.64 eV higher.", "Some polarisation reaches 1 per μm at 3.57 eV, and at 3.77 eV all of them do, a spread of 0.20 eV. By axis, it is first reached at 3.58 eV across c and 3.75 eV along c.", "Up to 11 eV, the mean ε₂, smoothed by 0.1 eV, has peaks of 7.4 at 6.0 eV and 4.3 at 8.9 eV.", "The order of its spins splits polarisations that the given structure makes alike, so the spread of the onsets is unsure, and the birefringence may owe something to that order."]}, "run_times": {"this_property": ["HSE06 single point with band energies (24 atoms, 30 k-points, bands at 7 k-points, spin-polarised): 61 s on 16 vCPUs (AMD EPYC).", "r²SCAN+U single point with independent-particle optics (24 atoms, 144 k-points, 214 bands, k·p interpolation between the k-points, spin-polarised): 1.9 min on 16 vCPUs (AMD EPYC).", "r²SCAN+U single point with independent-particle optics (24 atoms, 144 k-points, 1 k-point for the optics, 71 empty bands, spin-polarised): 35 s on 16 vCPUs (AMD EPYC).", "Together these used 57 vCPU-minutes."]}}